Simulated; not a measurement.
{"formula": "ErCuPb", "space_group": "P6_3mc", "property": "orbital make-up of the electronic states", "method": {"name": "r²SCAN, with Löwdin's projections of the states", "program": "our DFT code", "known_error": "In our tests on 61 crystals, our DFT code and VASP agreed within 0.05 eV on a centre and 1 point on a share nine times in ten, but another choice of orbitals often changes a share by 10 to 60% of itself, and typically moves a centre by 0.1 eV, or by 0.3 for an early metal's d and 0.7 for a metal's p."}, "notes": ["Our DFT code projects the states on free atoms' orbitals, made orthogonal by Löwdin's method, and our own script averages over energy, so counts and shares are approximate.", "A shell's centre is the mean energy of the middle 80% of its filled states, over all its element's atoms, and its marks are the means around their 10% and 90% points. Its count includes its share of the bonds, so a formally empty shell has one too.", "Energies are from the Fermi level, and states are counted down to −12 eV, or −17 for Er 5d, Pb 6s and Pb 6p. A shell may have gaps between its marks, so its centre is a mean and needn't be a level. Weight in a distant band can pull a mark far out, and the centre too.", "Densities of states are of both spins, and are converged to about 5%, except beside narrow peaks and in dips. Those at the Fermi level are averaged over about 0.1 eV, so beside a steep edge they take in its tail.", "The rest of the states lies in shells that aren't named, such as most elements' outer s, or in no orbital, as between the atoms. Most metals' empty p shells aren't projected on, so their neighbours' counts and shares take in part of that weight.", "The d shell of Er is wide enough to take in part of the neighbours' states, so its weight in the filled states and at the Fermi level can be too high.", "These states are calculated without spin–orbit coupling, which would split Pb 6p.", "The remaining notes are on the crystal's structure and ground state.", "A real form can lie above another if it is made at high pressure or temperature. DFT can also misrank two forms, as r²SCAN puts rutile above anatase, and hcp Co above bcc.", "Er is calculated as trivalent, with its 4f electrons held in the core, so their moment and levels are left out. Its PAW file is pslibrary's, regenerated with an added f projector that was set by agreement with VASP.", "The ground state's values with spin–orbit coupling are our DFT code's without it, plus the changes that VASP finds in r²SCAN, since our DFT code can't add it with our PAW files that hold 4f electrons in the core."], "structure": {"cell": {"a": 4.544, "c": 7.307}, "sites": [["Er", "2a", 0, 0, 0], ["Cu", "2b", "1/3", "2/3", 0.1662], ["Pb", "2b", "1/3", "2/3", 0.7694]], "relaxed_in": "r²SCAN", "starting_structure": "a calculated one from the Materials Project"}, "values": {"filled_shells": {"Er 5d": {"electrons_per_atom": 2.2, "centre_eV": -2.68, "lower_mark_eV": -7.5, "upper_mark_eV": -0.8}, "Cu 3d": {"electrons_per_atom": 9.7, "centre_eV": -3.51, "lower_mark_eV": -4.0, "upper_mark_eV": -2.8}, "Pb 6s": {"electrons_per_atom": 1.5, "centre_eV": -9.57, "lower_mark_eV": -10.3, "upper_mark_eV": -6.1}, "Pb 6p": {"electrons_per_atom": 3.3, "centre_eV": -2.84, "lower_mark_eV": -5.1, "upper_mark_eV": -1.2}}, "states_at_the_fermi_level_per_eV_per_atom": 0.12, "mean_states_per_eV_per_atom_in_ranges_from_the_fermi_level": {"−1.5 to 0 eV": 0.39, "−0.3 to 0 eV": 0.074, "0 to 0.3 eV": 0.19, "0 to 1.5 eV": 0.42}, "shares_at_the_fermi_level_percent": {"Er 5d": 60, "Pb 6p": 20, "Cu 3d": 9, "Pb 6s": 1, "the rest": 10}, "states_at_the_fermi_level_per_eV_per_atom_of_its_element": {"Er 5d": 0.22, "Cu 3d": 0.033, "Pb 6s": 0.003, "Pb 6p": 0.073}}, "ground_state": {"method": "r²SCAN", "program": "our DFT code", "energy_above_hull_meV_per_atom": 29, "magnetic_order_without_4f_moments": "none"}, "notes_on_the_results": {"notes": ["Within 1.5 eV of the Fermi level the density of states, per eV and atom and averaged over about 0.1 eV, is highest (1.08) at the lower end of that range. Within 1.5 eV of the Fermi level it is lowest (0.063) at −0.20 eV.", "The remaining notes are on the crystal's structure and ground state.", "The crystal lies 29 meV per atom above another structure of this formula, one built by analogy with a form of ErAuPb, in space group F-43m."]}, "run_times": {"this_property": ["Our DFT code, r²SCAN single point with density of states (6 atoms, 405 k-points, 2,601-point k-mesh for the density of states): 54 s on 4 vCPUs (AMD EPYC)."]}}